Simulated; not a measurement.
{"formula": "Sc12Co5Al", "space_group": "Immm", "property": "Bader charges", "method": {"name": "r²SCAN, with Bader's analysis of the density", "program": "our DFT code", "known_error": "In our tests on over 100 crystals, our DFT code's and VASP's mean charges of an element differed by 0.01 e in the median, and by about 0.3 e at most, in perchlorates, where our DFT code's match a calculation with all the electrons."}, "notes": ["Sites are numbered by element in the order of the structure's list, and are given only where an element's atoms differ by 0.05 e or more.", "A Bader charge is not an oxidation state: in a salt it's usually smaller, and in an alloy it also counts how the atoms share the space.", "Our own script averages the atoms' charges, and gives any maximum of the density on a bond between two like atoms of a non-metal or metalloid to those atoms.", "Electrons between the atoms, as in an electride, count as an atom's unless the density has a maximum there.", "The remaining notes are on the crystal's structure and ground state.", "r²SCAN puts the magnetic metals Cr, Fe and Co too low in energy beside many of their compounds, so one that has been made can seem unstable, most of all where that element is among its competing phases.", "r²SCAN can give a metal moments that are too large, or that the real one lacks, and can choose the wrong order."], "values": {"mean_charges_e": {"Sc": 1.19, "Co": -2.36, "Al": -2.54}, "charges_of_unlike_sites_e": {"Sc1": 1.21, "Sc2": 1.09, "Sc3": 1.28, "Co1": -2.49, "Co2": -2.51, "Co3": -2.14}, "mean_basin_volumes_Å3": {"Sc": 14.2, "Co": 27.3, "Al": 38.6}}, "structure": {"cell": {"a": 8.716, "b": 8.619, "c": 9.187}, "sites": [["Sc", "8l", 0, 0.3065, 0.3228], ["Sc", "8m", 0.1926, 0, 0.2273], ["Sc", "8n", 0.1826, 0.2789, 0], ["Co", "2a", 0, 0, 0], ["Co", "4e", 0.3492, 0, 0], ["Co", "4j", 0.5, 0, 0.3813], ["Al", "2c", 0.5, 0.5, 0]], "relaxed_in": "r²SCAN", "starting_structure": "a calculated one from the Alexandria database"}, "ground_state": {"method": "r²SCAN", "program": "our DFT code", "energy_above_hull_meV_per_atom": 17, "magnetic_order": "antiferromagnetic"}, "run_times": {"this_property": ["Our DFT code, r²SCAN single point with Bader charges (36 atoms, 128 k-points, spin-polarised): 4.0 min on 16 vCPUs (AMD EPYC)."]}}